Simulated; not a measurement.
{"formula": "Mg4IrBi", "space_group": "C2/c", "property": "plasma frequency and Fermi velocity", "method": {"name": "r²SCAN", "program": "The DFT code and BoltzTraP2 26.3.1", "known_error": "In our tests on 28 metals, its plasma frequencies missed the measured ones by 13% in the median and were mostly too high, most of all in the magnets Fe and FeSn, at 1.7 and 2.6 times the measured."}, "notes": ["BoltzTraP2 interpolated the bands from 1611 irreducible k-points. The sums over the Fermi surface are at 300 K, without spin–orbit coupling. The plasma frequency is Drude's, unscreened. All electrons are taken to have one mean free path λ, which isn't calculated. Correlations that make electrons heavier are left out."], "structure": {"cell": {"a": 7.803, "b": 13.196, "c": 5.794, "beta": 99.6}, "sites": [["Mg", "8f", 0.1068, 0.1545, 0.0201], ["Mg", "8f", 0.2309, 0.444, 0.4413], ["Ir", "4e", 0, 0.0008, 0.25], ["Bi", "4e", 0, 0.6504, 0.25]], "relaxed_in": "r²SCAN", "starting_structure": "a calculated one from the Alexandria database"}, "values": {"plasma_frequency_eV": 2.46, "rms_fermi_velocity_1e5_m_per_s": 3.84, "resistivity_times_mean_free_path_1e-16_ohm_m2": 33.5, "lowest_plasma_frequency_eV": 1.94, "highest_plasma_frequency_eV": 2.87, "resistivity_times_mean_free_path_along_best_axis_1e-16_ohm_m2": 26.0, "resistivity_times_mean_free_path_along_worst_axis_1e-16_ohm_m2": 47.2}, "ground_state": {"method": "r²SCAN", "program": "dft", "energy_above_hull_meV_per_atom": 71, "magnetic_order": "none"}, "notes_on_the_results": {"notes": ["The plasma frequency is 2.87 eV at 8° from [101], 2.48 along b and 1.94 at 22° from c, with a root mean square of 2.46. On their own k-mesh, these sums have 0.38 states per eV and atom at the Fermi level.", "The resistivity times λ is 26.0 × 10⁻¹⁶ Ω m² at 7° from [101], 33.4 along b and 47.2 at 24° from c, with a harmonic mean of 33.5."]}, "run_times": {"this_property": ["r²SCAN single point with band energies, 7 runs (12 atoms, 160 k-points): from 13 s (bands at 89 k-points) to 59 s (bands at 1,611 k-points) on 16 vCPUs (AMD EPYC), summing to 3.1 min.", "BoltzTraP2, band interpolation and Boltzmann transport, 4 runs (12 atoms, 5 bands): from 3 s (89 irreducible k-points) to 11 s (1,611 irreducible k-points) on 4 vCPUs (Intel Xeon), summing to 20 s.", "Together these used 50 vCPU-minutes."]}}